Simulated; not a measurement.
{"formula": "AgZn3InS5", "space_group": "P1", "property": "point defect", "of": {"defect": "N on S's site", "site": ["S", "1a", 0.8622, 0.1266, 0.4004]}, "method": {"name": "DD-RSH-CAM supercell at one k-point, with the atoms held where r²SCAN left them after a search in PBEsol, and corrected for its size", "program": "VASP 6.6.1, with our DFT code for the band gap and the permittivities, and pydefect 0.10.1 for the correction", "known_error": "Four deep acceptors' levels were 0.4 to 1.2 eV deeper than measured."}, "notes": ["VASP then ran DD-RSH-CAM on four of the defect's structures and on the perfect cell, with the atoms held. Those are the states that were stable in r²SCAN or might become so, and the hybrid hasn't tested any other charge. The valence-band top is the perfect cell's highest level, moved by r²SCAN's step from its k-point to the true top, and the gap of 3.0 eV is DD-RSH-CAM's by our DFT code. DD-RSH-CAM's share of exact exchange falls from 100% at short range to 17% at long range, which is the inverse of the crystal's electronic permittivity, and is half way between at 0.4 Å.", "Only the nearest neighbours are listed, so longer bonds may be left out.", "The remaining notes are on the crystal's structure and ground state.", "r²SCAN puts Cu's and Ag's filled d levels too high, so such a compound's gap is typically 0.6 to 1.1 eV too narrow, and can close."], "caution": "Some of these results are doubtful; see the notes after them.", "structure": {"cell": {"a": 6.433, "b": 6.788, "c": 10.397, "alpha": 70.84, "beta": 89.95, "gamma": 89.91}, "sites": [["Ag", "1a", 0, 0, 0], ["Ag", "1a", 0.498, 0.5224, 0.6046], ["Zn", "1a", 0.0013, 0.1942, 0.5921], ["Zn", "1a", 0.4951, 0.9396, 0.7926], ["Zn", "1a", 0.4966, 0.3366, 0.0077], ["Zn", "1a", 0.496, 0.1272, 0.4069], ["Zn", "1a", 0.9893, 0.3921, 0.2111], ["Zn", "1a", 0.9945, 0.8012, 0.4052], ["In", "1a", 0.4966, 0.7371, 0.1987], ["In", "1a", 0.9962, 0.603, 0.803], ["S", "1a", 0.3585, 0.8151, 0.3969], ["S", "1a", 0.3602, 0.1768, 0.5982], ["S", "1a", 0.3605, 0.3867, 0.2072], ["S", "1a", 0.3802, 0.6019, 0.8181], ["S", "1a", 0.3932, 0.0177, 0.9891], ["S", "1a", 0.8579, 0.9498, 0.785], ["S", "1a", 0.8591, 0.3456, 0.0143], ["S", "1a", 0.8622, 0.1266, 0.4004], ["S", "1a", 0.8807, 0.7168, 0.2165], ["S", "1a", 0.8926, 0.5239, 0.596]], "relaxed_in": "r²SCAN", "starting_structure": "a calculated one from the Materials Project"}, "values": {"host_band_gap_eV": 3.03, "stable_charges": [1, -1], "transition_levels": [{"charges": "+1/-1", "above_valence_band_eV": 0.66, "below_conduction_band_eV": 2.37}]}, "ground_state": {"method": "r²SCAN", "program": "our DFT code", "energy_above_hull_meV_per_atom": 15, "magnetic_order": "none"}, "notes_on_the_results": {"notes": ["Charges from +1 to −1 were calculated, in a supercell of 80 atoms whose images lie 12.2 Å apart. There, at one mean-value k-point, away from Γ, VASP relaxed twelve defect structures with PBEsol, and then, with r²SCAN, the best at each charge that the defect held. A relaxation stops, often at its first step in the second functional, once it is predicted to gain under 4 meV more in the first or 8 meV in the second, and that gain is counted. One that runs out of steps may have up to 50 meV left. The size correction (after Kumagai and Oba) uses a static permittivity of 8.7 to 9.1 by axis. Of three sites it is on the one that is lowest at a charge of −1, by 0.09 and 0.11 eV in PBEsol. Its other charges were started only there, and on another site its levels may differ. Of the ten sites that S has, only three were calculated.", "As the Fermi level rises through the gap, the defect's charge goes from +1 to −1. (+1/−1) lies 0.66 eV above the valence-band top and 2.37 eV below the conduction-band bottom. It takes more than one electron at once (negative U), and there the charge 0 lies 0.40 eV higher.", "Counting from the valence-band top, the study from r²SCAN's energies, in HSE06's gap of 2.4 eV, has (+1/0) at 0.12 eV; (0/−1) at 0.17 eV. That puts (+1/0) 2.29 eV and (0/−1) 2.24 eV below HSE06's conduction-band bottom. That study's energy at a charge of 0 isn't plain r²SCAN's, whose self-interaction tends to spread a carrier. The trapped hole's energy is taken from its orbital, as calculated in the same structure without that carrier.", "At a charge of −1, it has 4 Zn at 1.96 Å, where S had 4 Zn at 2.34 to 2.36 Å. At a charge of +1, it has 1 S at 1.80 Å and 3 Zn at 2.04 Å, where S had 4 Zn at 2.34 to 2.36 Å (of which 1 Zn is now 4.16 Å away), and lies 1.2 Å off the site, and one S atom has moved 1.0 Å towards the defect's site."]}, "run_times": {"this_property": ["Our DFT code, r²SCAN DFPT permittivity and Born charges with their ground state (20 atoms, 36 k-points, further k-points of its own for the field's response): 1.9 min on 16 vCPUs (AMD EPYC).", "Our DFT code, RPA@r²SCAN dielectric matrix at one q-point with its ground state (20 atoms, 2 k-points, 1,789 empty bands, 150 eV screening cutoff): 1.7 min on 16 vCPUs (Intel Xeon).", "Our DFT code, DD-RSH-CAM single point (20 atoms, 24 k-points): 98 s on 32 vCPUs (AMD EPYC).", "Our DFT code, r²SCAN single point (20 atoms, 24 k-points): 15 s on 4 vCPUs (AMD EPYC).", "Our DFT code, HSE06 single point (20 atoms, 24 k-points): 79 s on 32 vCPUs (AMD EPYC).", "Our DFT code, r²SCAN single point with band energies (20 atoms, 54 k-points, bands at 4 k-points): 31 s on 4 vCPUs (AMD EPYC).", "Our DFT code, r²SCAN DFPT Γ-point phonons, permittivity and Born charges with their ground state (20 atoms, 36 k-points, further k-points of its own for the field's response): 11 s on one H100 GPU.", "pydefect, finite-size charge corrections, 17 runs: 2 to 3 s each on 4 vCPUs, summing to 35 s.", "Its runs, timed or not, include those on the perfect crystal, and the semilocal search for the defect's structures."]}}